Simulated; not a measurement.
{"formula": "La3CoGaS7", "space_group": "P6_3", "property": "surface energy and band edges", "of": {"face": "(1 0 -1 0)", "termination": "S, with S at 0.53 Å and La at 0.96 Å beneath it as cut"}, "method": {"name": "r²SCAN on a slab", "program": "dft", "known_error": "Magnets with a gap are untested, and on ten faces of other crystals ionisation energies were on average 0.8 eV too low in r²SCAN and 0.4 eV off in HSE06, and up to 1.7 and 1.1 too low."}, "notes": ["The slab was started in the crystal's magnetic order, and no other was tried at the face.", "The band edges are the crystal's own, and leave out the face's states in the gap.", "The moments are sizes, for each element's outermost atoms, however deep those lie. Each is within a sphere whose radius is about 0.4 of its atom's shortest bond, so a change in that bond at the face changes the value by that alone.", "The cut breaks 12.9 La–S (2.89 to 3.05 Å) bonds per nm², for the two new faces together.", "The slab's atoms weren't shaken in DFT, so any distortion that orders the orbitals at the face may have been missed. In our tests with a U on six faces whose ions have a choice of orbitals, shaking lowered two surface energies, by 12 and 23%.", "The slab is bare and stoichiometric. A learned potential (PET-OMat) chose its cut and starting positions, from which r²SCAN relaxed it, with its middle held. A reconstruction may have been missed.", "The remaining notes are on the crystal's structure and ground state.", "r²SCAN can choose the wrong magnetic order, or give one to a crystal that really has none."], "caution": "The crystal's structure or ground state is in some doubt; see the notes after the results.", "values": {"surface_energy_J_per_m2": 0.79, "ionisation_energy_eV": 5.72, "electron_affinity_eV": 4.64, "gap_at_face_eV": 0.82, "filled_surface_states_above_valence_top_eV": 0.13, "empty_surface_states_below_conduction_bottom_eV": 0.13, "tensile_surface_stress_averaged_over_directions_N_per_m": 1.3, "outer_atoms_move_out_from_slab_middle_A": {"S": -0.23}, "moment_within_spheres_of_topmost_atoms_μB": {"Co": 2.38}, "their_moment_within_spheres_in_the_crystal_μB": {"Co": 2.41}}, "structure": {"cell": {"a": 10.185, "c": 6.088}, "sites": [["La", "6c", 0.143, 0.3736, 0], ["Co", "2a", 0, 0, 0.2938], ["Ga", "2b", "1/3", "2/3", 0.4202], ["S", "2b", "1/3", "2/3", 0.7873], ["S", "6c", 0.0882, 0.2261, 0.553], ["S", "6c", 0.098, 0.5788, 0.2744]], "relaxed_in": "r²SCAN", "starting_structure": "a measured one from the Crystallography Open Database", "slab": {"atoms": 96, "thickness_A": 35.3, "surface_cell": {"a": 6.09, "b": 10.18, "gamma": 90.0}}}, "ground_state": {"method": "r²SCAN", "program": "dft", "energy_above_hull_meV_per_atom": 3, "magnetic_order": "antiferromagnetic", "kind_of_order_is_decided_in_this_method": false}, "notes_on_the_results": {"notes": ["A calculation of the band edges in HSE06 failed, since the slab's spins changed in one of its runs.", "Another cut of this face gives 0.68 J/m².", "The remaining notes are on the crystal's structure and ground state.", "The magnetic order is undecided, since the states that were compared may fill their orbitals differently.", "In its magnetic order, a distortion shifts atoms by up to 0.04 Å, which is averaged out in the structure that is given.", "Without a U, the gap in r²SCAN of a compound with moments on an open d shell can be several times too narrow."]}, "run_times": {"this_property": ["The learned potential PET-OMat, first guess at the structure, which DFT may not use (48 atoms): 9 s on 4 vCPUs (AMD EPYC).", "The learned potential PET-OMat, screening and relaxations of candidate slabs, 5 runs: from 1.8 min (at most 96 atoms, 1 face) to 8.2 min (at most 200 atoms, 7 faces) on 16 vCPUs (AMD EPYC), summing to 20 min.", "r²SCAN relaxation in a fixed cell, 8 runs (spin-polarised, cell with vacuum): from 1.8 min (48 atoms, 6 k-points, 6 steps) to 11 min (96 atoms, 12 k-points, 4 steps) on 16 vCPUs (Intel Xeon), summing to 60 min.", "r²SCAN relaxation in a fixed cell, 3 runs (144 atoms, spin-polarised, cell with vacuum): from 8.7 min (6 k-points, 7 steps) to 53 min (6 k-points, 18 steps) on 32 vCPUs (Intel Xeon), summing to 94 min.", "r²SCAN single point, 22 runs (spin-polarised): from 47 s (48 atoms, 16 k-points) to 23 min (144 atoms, 6 k-points, cell with vacuum) on 16 vCPUs (Intel Xeon), summing to 2.8 h.", "r²SCAN single point, 3 runs (144 atoms, spin-polarised, cell with vacuum): from 11 min (10 k-points) to 40 min (24 k-points) on 32 vCPUs (Intel Xeon), summing to 73 min.", "r²SCAN single point with band energies, 5 runs (spin-polarised): from 46 s (48 atoms, 6 k-points, bands at 1 k-point) to 40 min (144 atoms, 6 k-points, bands at 14 k-points, cell with vacuum) on 16 vCPUs (Intel Xeon), summing to 1.9 h.", "r²SCAN single point with band energies (144 atoms, 10 k-points, bands at 17 k-points, spin-polarised, cell with vacuum): 20 min on 32 vCPUs (Intel Xeon).", "HSE06 single point with band energies (48 atoms, 6 k-points, bands at 4 k-points, spin-polarised): 4.0 min on 32 vCPUs (AMD EPYC).", "HSE06 single point, 2 runs (48 atoms, 6 k-points, spin-polarised, cell with vacuum): 20 to 28 min each on 16 vCPUs (Intel Xeon).", "HSE06 single point, 3 runs (96 atoms, spin-polarised, cell with vacuum): from 10 min (2 k-points) to 17 min (3 k-points) on 32 vCPUs (Intel Xeon), summing to 42 min.", "Together these used 234 vCPU-hours.", "These runs were for 6 cuts of its faces together."]}}